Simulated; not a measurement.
{"formula": "NH4Sn(SO4)F", "space_group": "P2_1/c", "property": "spin–orbit splittings at the band edges", "method": {"name": "r²SCAN with spin–orbit coupling", "program": "dft", "known_error": "In our tests on 11 semiconductors with no atom heavier than tellurium, r²SCAN's split-off energies were typically 5% under the measured ones (in Carrier and Wei, arXiv:cond-mat/0403409), while its gaps are usually too narrow, and its spin splittings have had only one test against measurement (Sakano et al., arXiv:1205.3005)."}, "notes": ["The bands, and so the gap, were made self-consistent with spin–orbit coupling, with no atom moved.", "The crystal has an inversion, which with time reversal keeps every level twofold, so no band's spins are split.", "Coordinates of k are in the reciprocal axes of the conventional cell.", "The remaining notes are on the crystal's structure and ground state.", "The gap in r²SCAN+rVV10 is typically 20 to 30% too narrow, by our tests."], "caution": "The crystal's structure or ground state is in some doubt; see the notes after the results.", "values": {"r²SCAN_gap_without_the_coupling_eV": 4.52, "r²SCAN_gap_with_the_coupling_eV": 4.5, "valence_top_at": "near k = (0.25, 0, −0.33)", "conduction_bottom_at": "zone-boundary point k = (0.5, 0, 0)", "valence_spin_splitting_meV": 0, "valence_spin_splitting_coefficient_α_eV_Å": 0, "conduction_spin_splitting_meV": 0, "conduction_spin_splitting_coefficient_α_eV_Å": 0}, "structure": {"cell": {"a": 4.79, "b": 13.935, "c": 8.107, "beta": 89.87}, "sites": [["N", "4e", 0.2354, 0.0518, 0.2399], ["H", "4e", 0.048, 0.0743, 0.2885], ["H", "4e", 0.2325, 0.06, 0.1138], ["H", "4e", 0.2641, -0.0198, 0.2645], ["H", "4e", 0.3979, 0.0902, 0.2901], ["Sn", "4e", 0.1823, 0.7388, 0.9757], ["S", "4e", 0.2793, 0.1443, 0.765], ["O", "4e", 0.1231, 0.1307, 0.6063], ["O", "4e", 0.2045, 0.2405, 0.8323], ["O", "4e", 0.2161, 0.0674, 0.8805], ["O", "4e", 0.4162, 0.6439, 0.7753], ["F", "4e", 0.2708, 0.6309, 0.1363]], "relaxed_in": "r²SCAN+rVV10", "starting_structure": "a measured one from the Crystallography Open Database"}, "ground_state": {"method": "r²SCAN+rVV10", "program": "dft", "energy_above_hull_meV_per_atom": 45, "magnetic_order": "none"}, "notes_on_the_results": {"notes": ["Without the coupling, neither edge is a threefold level that lies clear of the other bands, so no split-off energy is given.", "The remaining notes are on the crystal's structure and ground state.", "Learned potentials relaxed some other structures of this formula and put them higher, and DFT didn't calculate them, so one may still be lower."]}, "run_times": {"this_property": ["r²SCAN single point, 2 runs (48 atoms): 10 s (20 k-points) and 20 s (72 k-points) on 16 vCPUs (AMD EPYC).", "r²SCAN single point with band energies, 3 runs (48 atoms, 20 k-points): from 9 s (bands at 20 k-points) to 35 s (bands at 41 k-points) on 16 vCPUs, summing to 62 s.", "r²SCAN+SOC single point with band energies (48 atoms, 20 k-points, with a search for the band edges over many further k-points): 39 s on 16 vCPUs (AMD EPYC).", "Together these used 35 vCPU-minutes."]}}